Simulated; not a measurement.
{"formula": "Pd4Ag3", "space_group": "I4/mmm", "property": "plasma frequency and Fermi velocity", "method": {"name": "r²SCAN", "program": "The DFT code and BoltzTraP2 26.3.1", "known_error": "In our tests on 28 metals, its plasma frequencies missed the measured ones by 13% in the median and were mostly too high, most of all in the magnets Fe and FeSn, at 1.7 and 2.6 times the measured."}, "notes": ["BoltzTraP2 interpolated the bands from 461 irreducible k-points. The sums over the Fermi surface are at 300 K, without spin–orbit coupling. The plasma frequency is Drude's, unscreened. All electrons are taken to have one mean free path λ, which isn't calculated. Correlations that make electrons heavier are left out."], "structure": {"cell": {"a": 2.8, "c": 28.276}, "sites": [["Pd", "4e", 0, 0, 0.1409], ["Pd", "4e", 0, 0, 0.428], ["Ag", "2a", 0, 0, 0], ["Ag", "4e", 0, 0, 0.2877]], "relaxed_in": "r²SCAN", "starting_structure": "a calculated one from the Alexandria database"}, "values": {"plasma_frequency_eV": 5.93, "rms_fermi_velocity_1e5_m_per_s": 6.34, "resistivity_times_mean_free_path_1e-16_ohm_m2": 9.63, "lowest_plasma_frequency_eV": 5.38, "highest_plasma_frequency_eV": 6.18, "resistivity_times_mean_free_path_along_best_axis_1e-16_ohm_m2": 8.35, "resistivity_times_mean_free_path_along_worst_axis_1e-16_ohm_m2": 13.9}, "ground_state": {"method": "r²SCAN", "program": "dft", "energy_above_hull_meV_per_atom": 19, "magnetic_order": "none"}, "notes_on_the_results": {"notes": ["The plasma frequency is 6.18 eV in the ab plane and 5.38 along c, with a root mean square of 5.93. On their own k-mesh, these sums have 0.53 states per eV and atom at the Fermi level.", "The resistivity times λ is 8.35 × 10⁻¹⁶ Ω m² in the ab plane and 13.9 along c, with a harmonic mean of 9.63.", "The remaining notes are on the crystal's structure and ground state.", "Another structure of this formula, one from Alexandria in space group Immm, lies 6 meV per atom below the crystal."]}, "run_times": {"this_property": ["r²SCAN single point with band energies, 2 runs (7 atoms, 400 k-points): 13 s (bands at 80 k-points) and 22 s (bands at 210 k-points) on 4 vCPUs (AMD EPYC).", "r²SCAN single point with band energies, 3 runs (7 atoms, 400 k-points): from 13 s (bands at 320 k-points) to 15 s (bands at 461 k-points) on 16 vCPUs (AMD EPYC), summing to 41 s.", "BoltzTraP2, band interpolation and Boltzmann transport, 3 runs (7 atoms, 11 bands): from 23 s (461 irreducible k-points) to 26 s (80 irreducible k-points) on 4 vCPUs (Intel Xeon), summing to 73 s.", "Together these used 18 vCPU-minutes."]}}